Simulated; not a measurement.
{"formula": "Na2Cu(CO3)2·3H2O", "space_group": "P2_1/c", "property": "refractive index and optical absorption", "method": {"name": "r²SCAN+rVV10 by independent particles, moved to HSE06's gap, without excitons, local fields, phonons or spin–orbit coupling", "program": "dft", "known_error": "We have no test on magnets, and in our tests on 54 other crystals with direct gaps over 1.2 eV, it missed the refractive index measured below the gap by 3% on average."}, "notes": ["The onsets share the error of HSE06's gap. In our tests on nine magnetic oxides of copper, HSE06's gap was always wider than the measured one, by 1.4 eV on average.", "Coordinates of k are in the reciprocal axes of the conventional cell.", "The remaining notes are on the crystal's structure and ground state.", "Without a U, the gap in r²SCAN+rVV10 of a compound with moments on an open d shell can be several times too narrow.", "r²SCAN+rVV10 can choose the wrong magnetic order, or give one to a crystal that really has none."], "caution": "Some of these results are doubtful; see the notes after them.", "structure": {"cell": {"a": 9.615, "b": 6.049, "c": 16.148, "beta": 123.49}, "sites": [["Na", "4e", 0.0364, 0.2328, 0.2011], ["Na", "4e", 0.2951, 0.023, 0.9038], ["Cu", "4e", 0.3001, 0.5021, 0.178], ["H", "4e", 0.0222, 0.2405, 0.0141], ["H", "4e", 0.1463, 0.069, 0.0908], ["H", "4e", 0.276, 0.5505, 0.8906], ["H", "4e", 0.2919, 0.6097, 0.9888], ["H", "4e", 0.435, 0.0191, 0.1217], ["H", "4e", 0.4502, 0.2474, 0.5902], ["C", "4e", 0.0915, 0.7376, 0.1687], ["C", "4e", 0.442, 0.1498, 0.3255], ["O", "4e", 0.0173, 0.1418, 0.8353], ["O", "4e", 0.1149, 0.2244, 0.0839], ["O", "4e", 0.1438, 0.7431, 0.6093], ["O", "4e", 0.1656, 0.5789, 0.2333], ["O", "4e", 0.2359, 0.6555, 0.9197], ["O", "4e", 0.316, 0.1495, 0.3308], ["O", "4e", 0.4312, 0.5193, 0.1187], ["O", "4e", 0.4463, 0.0955, 0.0731], ["O", "4e", 0.4572, 0.2207, 0.7672]], "relaxed_in": "r²SCAN+rVV10", "starting_structure": "a measured one from the Crystallography Open Database"}, "values": {"refractive_index_at_long_wavelengths": 1.53, "electronic_permittivity": 2.33, "refractive_index_at_589_nm": 1.54, "refractive_index_at_589_nm_by_polarisation": {"nearly perpendicular to the ab plane": 1.5, "along b": 1.54, "at 7° from a": 1.59}, "birefringence_at_long_wavelengths": 0.08, "birefringence_at_589_nm": 0.087, "abbe_number": 44, "onset_of_direct_absorption_at_1_per_μm_eV": 4.27, "onset_above_band_gap_eV": 0.32, "onset_of_direct_absorption_at_10_per_μm_eV": 4.57, "direct_absorption_at_589_nm_per_μm": 0, "efficiency_of_an_ideal_solar_cell_0.5_μm_thick_by_direct_absorption_percent": 0.0}, "measured": ["Measured: refractive index 1.53 (chalconatronite, at 589 nm)."], "ground_state": {"method": "r²SCAN+rVV10", "program": "dft", "energy_above_hull_meV_per_atom": 13, "magnetic_order": "ferromagnetic", "kind_of_order_is_decided_in_this_method": false}, "notes_on_the_results": {"notes": ["Every transition is moved up by 2.63 eV, which makes the least direct gap 4.27 eV, as in HSE06. The band gap in HSE06 is 3.95 eV, and without a phonon or the flip of a spin nothing is absorbed between the two.", "The transition across r²SCAN+rVV10's least direct gap, at the zone-boundary point k = (0.5, 0, 0), is weak: its Kane energy 2|p|²/m is 0.03 eV, as a mean over polarisations. Several states lie at each end, and the Kane energy is summed over those at one end. The first transition at that point whose mean Kane energy is 1 eV or more lies 1.85 eV higher.", "Some polarisation reaches 1 per μm at 4.27 eV, and at 4.48 eV all of them do, a spread of 0.20 eV. The first polarisation lies along b and the last at 21° from a, 90° apart.", "Up to 11 eV, the mean ε₂, smoothed by 0.1 eV, has 5 peaks, of which the lowest in energy and the most prominent are 0.51 at 4.6 eV, 1.1 at 5.6 eV, 1.2 at 6.1 eV and 1.5 at 9.9 eV.", "The shift exceeds the gap that it corrects, so the strength of the absorption near the edge is uncertain. Where that absorption is strong, the index is uncertain too, even at long wavelengths. In a magnet one shift for all transitions is crude, and those within an ion's own shell, which colour many such crystals, are missing.", "The remaining notes are on the crystal's structure and ground state.", "The magnetic order is undecided, since the lowest states are too close to rank with confidence."]}, "run_times": {"this_property": ["HSE06 single point with band energies (80 atoms, 12 k-points, bands at 6 k-points, spin-polarised): 79 s on 32 vCPUs (AMD EPYC).", "r²SCAN+rVV10 single point with independent-particle optics (80 atoms, 48 k-points, 24-point k-mesh for the optics, 403 bands, k·p interpolation between the k-points, spin-polarised): 2.8 min on 16 vCPUs (AMD EPYC).", "r²SCAN+rVV10 single point with independent-particle optics (80 atoms, 48 k-points, 1 k-point for the optics, 103 empty bands, spin-polarised): 3.3 min on 16 vCPUs (AMD EPYC).", "Together these used 2.3 vCPU-hours."]}}